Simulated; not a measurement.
{"formula": "(NH4)2NaInF6", "space_group": "Fm-3m", "property": "phonon spectrum", "method": {"name": "harmonic phonons by finite displacements in r²SCAN", "program": "Our DFT code for the forces and phonopy 4.13 for the interpolation, with our own scripts for the force constants and sums", "known_error": "In our tests of r²SCAN, 11 of 136 crystals with a measured structure had an imaginary mode, and in 7 crystals whose lowest mode was at 20i to 73i cm⁻¹, VASP's lay within 9 cm⁻¹ of it."}, "notes": ["The force constants are from frozen waves at 8 distinct wavevectors, on a superlattice that is at least 24 Å across.", "The LO–TO splitting is from Born charges and ε∞ found by perturbation theory in our DFT code with r²SCAN.", "The optical frequencies at Γ are without the shift of the longitudinal modes.", "The zone's boundary is listed only where a wave doubles the cell.", "The dispersion's lines are in the reciprocal axes of the conventional cell, and run from Γ up to the wave that doubles the primitive cell. At ζ = 0 the longitudinal modes have their shift for that direction.", "A negative frequency is an imaginary one.", "The remaining notes are on the crystal's structure and ground state.", "The gap in r²SCAN is typically 20 to 30% too narrow, by our tests."], "caution": "Some of these results are doubtful; see the notes after them.", "values": {"has_imaginary_modes": true, "most_imaginary_frequency_cm-1": -279, "most_imaginary_at": "Γ", "highest_frequency_cm-1": 3500, "optical_frequencies_at_gamma_cm-1": [-279, -279, -279, -254, -254, -254, 89, 89, 89, 154, 154, 154, 164, 164, 164, 174, 174, 174, 190, 190, 190, 216, 216, 216, 261, 261, 261, 379, 379, 463, 463, 463, 515, 1417, 1417, 1417, 1437, 1437, 1437, 1658, 1658, 1717, 1717, 3387, 3393, 3475, 3475, 3475, 3483, 3483, 3483], "highest_longitudinal_frequency_at_gamma_cm-1": 3498, "frequencies_at_zone_boundary_cm-1": {"L": [-275, -258, -245, -245, -224, -224, 80, 80, 86, 86, 115, 137, 141, 141, 144, 145, 150, 150, 169, 170, 170, 194, 194, 206, 206, 213, 256, 256, 262, 292, 409, 409, 448, 448, 507, 518, 1415, 1415, 1416, 1425, 1425, 1475, 1680, 1680, 1682, 1682, 3390, 3390, 3476, 3476, 3477, 3482, 3482, 3497], "X": [-266, -262, -262, -225, -225, -170, 50, 66, 66, 102, 119, 119, 135, 138, 144, 144, 152, 152, 159, 159, 181, 181, 190, 190, 208, 219, 235, 296, 296, 301, 390, 444, 465, 467, 467, 506, 1405, 1407, 1407, 1428, 1428, 1485, 1656, 1679, 1687, 1699, 3391, 3393, 3475, 3476, 3476, 3482, 3482, 3500]}, "dispersion_cm-1": {"(ζ, 0, 0)": {"ζ = 0": [-279, -279, -279, -254, -254, -254, 0, 0, 0, 89, 89, 89, 154, 154, 164, 164, 164, 174, 174, 174, 179, 190, 190, 216, 216, 216, 260, 261, 261, 287, 379, 379, 463, 463, 512, 515, 1417, 1417, 1417, 1437, 1437, 1475, 1658, 1658, 1717, 1717, 3387, 3393, 3475, 3475, 3475, 3483, 3483, 3498], "ζ = 1/2": [-272, -261, -261, -250, -250, -219, 42, 42, 73, 98, 106, 106, 150, 150, 152, 152, 152, 160, 169, 169, 188, 188, 191, 202, 202, 225, 237, 280, 280, 283, 384, 409, 465, 465, 493, 514, 1411, 1416, 1416, 1429, 1429, 1480, 1657, 1668, 1702, 1708, 3389, 3392, 3475, 3476, 3476, 3483, 3483, 3499], "ζ = 1": [-266, -262, -262, -225, -225, -170, 50, 66, 66, 102, 119, 119, 135, 138, 144, 144, 152, 152, 159, 159, 181, 181, 190, 190, 208, 219, 235, 296, 296, 301, 390, 444, 465, 467, 467, 506, 1405, 1407, 1407, 1428, 1428, 1485, 1656, 1679, 1687, 1699, 3391, 3393, 3475, 3476, 3476, 3482, 3482, 3500]}, "(ζ, ζ, 0)": {"ζ = 0": [-279, -279, -279, -254, -254, -254, 0, 0, 0, 89, 89, 89, 154, 154, 164, 164, 164, 174, 174, 174, 179, 190, 190, 216, 216, 216, 260, 261, 261, 287, 379, 379, 463, 463, 512, 515, 1417, 1417, 1417, 1437, 1437, 1475, 1658, 1658, 1717, 1717, 3387, 3393, 3475, 3475, 3475, 3483, 3483, 3498], "ζ = 1/2": [-272, -257, -248, -246, -221, -218, 62, 84, 87, 106, 112, 113, 142, 144, 145, 149, 149, 156, 164, 166, 184, 184, 197, 198, 200, 221, 246, 258, 289, 290, 401, 409, 448, 465, 499, 515, 1411, 1412, 1419, 1422, 1430, 1478, 1669, 1673, 1690, 1694, 3389, 3391, 3474, 3476, 3478, 3481, 3482, 3498], "ζ = 1": [-266, -262, -262, -225, -225, -170, 50, 66, 66, 102, 119, 119, 135, 138, 144, 144, 152, 152, 159, 159, 181, 181, 190, 190, 208, 219, 235, 296, 296, 301, 390, 444, 465, 467, 467, 506, 1405, 1407, 1407, 1428, 1428, 1485, 1656, 1679, 1687, 1699, 3391, 3393, 3475, 3476, 3476, 3482, 3482, 3500]}, "(ζ, ζ, ζ)": {"ζ = 0": [-279, -279, -279, -254, -254, -254, 0, 0, 0, 89, 89, 89, 154, 154, 164, 164, 164, 174, 174, 174, 179, 190, 190, 216, 216, 216, 260, 261, 261, 287, 379, 379, 463, 463, 512, 515, 1417, 1417, 1417, 1437, 1437, 1475, 1658, 1658, 1717, 1717, 3387, 3393, 3475, 3475, 3475, 3483, 3483, 3498], "ζ = 1/4": [-275, -259, -259, -256, -240, -240, 52, 52, 77, 88, 88, 108, 151, 152, 152, 156, 156, 165, 171, 171, 177, 195, 195, 208, 208, 216, 258, 258, 263, 288, 393, 393, 457, 457, 509, 517, 1416, 1416, 1417, 1432, 1432, 1475, 1663, 1663, 1706, 1706, 3388, 3392, 3475, 3475, 3476, 3482, 3482, 3498], "ζ = 1/2": [-275, -258, -245, -245, -224, -224, 80, 80, 86, 86, 115, 137, 141, 141, 144, 145, 150, 150, 169, 170, 170, 194, 194, 206, 206, 213, 256, 256, 262, 292, 409, 409, 448, 448, 507, 518, 1415, 1415, 1416, 1425, 1425, 1475, 1680, 1680, 1682, 1682, 3390, 3390, 3476, 3476, 3477, 3482, 3482, 3497]}}, "density_of_states": {"bin_width_cm-1": 200, "percent_of_modes": [33, 13, 10, 0, 0, 0, 0, 11, 7, 0, 0, 0, 0, 0, 0, 0, 4, 11], "percent_imaginary": 11.1}, "mean_frequency_cm-1": null, "zero_point_energy_meV_per_atom": null, "vibrational_entropy_J_per_K_mol_atoms": null, "isochoric_heat_capacity_J_per_K_mol_atoms": null}, "structure": {"cell": {"a": 8.571}, "sites": [["Na", "4a", 0, 0, 0], ["In", "4b", 0.5, 0.5, 0.5], ["N", "8c", 0.25, 0.25, 0.25], ["H", "32f", 0.1812, 0.1812, 0.1812], ["F", "24e", 0.2569, 0, 0]], "relaxed_in": "r²SCAN", "starting_structure": "a calculated one from the Materials Project"}, "ground_state": {"method": "r²SCAN", "program": "our DFT code", "energy_above_hull_meV_per_atom": 7, "magnetic_order": "none"}, "notes_on_the_results": {"notes": ["There are imaginary modes at 8 of the 8 wavevectors that were calculated. The lowest calculated mode is 279i cm⁻¹ at Γ. It has 94% of its kinetic energy on H. H moves furthest. So the crystal would distort at 0 K, unless zero-point motion prevents it. Heat can make such a structure stable, which harmonic phonons can't show.", "The sums over the modes don't count as values, since they need every mode to be real. With every imaginary mode, which is 11.1% of all, taken as a real one of the same size, the sums over the zone give a mean frequency of 948 cm⁻¹, a zero-point energy of 176.3 meV per atom, and at 298 K an entropy of 18.2 and a heat capacity of 15.0 J/(K·mol of atoms). The lowest gap in the spectrum runs from 301 to 379 cm⁻¹."]}, "run_times": {"this_property": ["Our DFT code, r²SCAN single point, 7 runs (18 atoms, 4×4×4 k-mesh): 8 to 13 s each on 4 vCPUs (AMD EPYC), summing to 84 s.", "Our DFT code, r²SCAN single point, 56 runs: from 5 s (36 atoms, 32 k-points) to 21 s (72 atoms, 16 k-points) on 16 vCPUs (AMD EPYC), summing to 13 min.", "Our DFT code, r²SCAN DFPT permittivity and Born charges with their ground state (18 atoms, 4×4×4 k-mesh, further k-points of its own for the field's response): 13 s on 4 vCPUs (AMD EPYC).", "phonopy, phonon spectrum and thermal properties from given force constants (18 atoms): 6 s on 4 vCPUs (AMD EPYC).", "phonopy, phonon density of states from given force constants (18 atoms): 8 s on 4 vCPUs (AMD EPYC).", "phonopy, phonon dispersion from given force constants (18 atoms): 2 s on 4 vCPUs (AMD EPYC).", "Together these used 3.5 vCPU-hours."]}}